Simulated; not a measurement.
{"formula": "TlFeBr4", "space_group": "I4_1/amd", "property": "Bader charges", "method": {"name": "r²SCAN+U+rVV10 (U = 2.5 eV on Fe), with Bader's analysis of the density", "program": "our DFT code", "known_error": "In our tests on over 100 crystals, our DFT code's and VASP's mean charges of an element differed by 0.01 e in the median, and by about 0.3 e at most, in perchlorates, where our DFT code's match a calculation with all the electrons."}, "notes": ["A Bader charge is not an oxidation state: in a salt it's usually smaller, and in an alloy it also counts how the atoms share the space.", "Our own script averages the atoms' charges, and gives any maximum of the density on a bond between two like atoms of a non-metal or metalloid to those atoms.", "The values leave out spin–orbit coupling.", "The remaining notes are on the crystal's structure and ground state.", "In our tests on five chlorides and bromides, the gap in r²SCAN with a U was up to 1.5 eV too narrow.", "r²SCAN+U+rVV10 can choose the wrong magnetic order, or give one to a crystal that really has none."], "values": {"mean_charges_e": {"Tl": 0.74, "Fe": 1.42, "Br": -0.54}, "mean_basin_volumes_Å3": {"Tl": 30.2, "Fe": 12.6, "Br": 41.0}}, "structure": {"origin_choice": 2, "cell": {"a": 10.216, "c": 8.452}, "sites": [["Tl", "4a", 0, 0.75, 0.125], ["Fe", "4b", 0, 0.25, 0.375], ["Br", "16h", 0, 0.0661, 0.2078]], "relaxed_in": "r²SCAN+U+rVV10 (U = 2.5 eV on Fe)", "starting_structure": "a calculated one from the Alexandria database"}, "ground_state": {"method": "r²SCAN+U+rVV10", "program": "our DFT code", "energy_above_hull_meV_per_atom": 44, "magnetic_order": "antiferromagnetic"}, "notes_on_the_results": {"notes": ["The basins leave out 6% of the cell, where the density is under 0.001 electrons per bohr³.", "The remaining notes are on the crystal's structure and ground state.", "Another structure of this formula, a measured one (COD 8103981) in space group Pnna, lies 37 meV per atom below the crystal."]}, "run_times": {"this_property": ["Our DFT code, r²SCAN+U+rVV10 single point with Bader charges (24 atoms, 64 k-points, spin-polarised): 64 s on 16 vCPUs (Intel Xeon)."]}}